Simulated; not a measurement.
{"formula": "C12H15NO5", "space_group": "P2_1", "property": "effective masses", "method": {"name": "r²SCAN+rVV10 without spin–orbit coupling or phonons, as the bare bands' conductivity masses, averaged over each edge's carriers at 300 K", "program": "The DFT code and BoltzTraP2 26.3.1"}, "notes": ["A carrier's mass is the harmonic mean over directions.", "The distance to the next band is the least at one k-point, among the states within 0.1 eV of the edge.", "Values are capped at 50 mₑ. A heavier mass is only rough, and the interpolation's noise can make it far too light.", "Coordinates of k are in the reciprocal axes of the conventional cell.", "The remaining notes are on the crystal's structure and ground state.", "In a crystal of molecules, the gap in r²SCAN+rVV10 was typically 35 to 45% narrower than by G₀W₀ in our tests."], "caution": "Some of these results are doubtful; see the notes after them.", "structure": {"cell": {"a": 7.05, "b": 6.796, "c": 11.498, "beta": 98.88}, "sites": [["C", "2a", 0.0809, 0.0004, 0.1474], ["C", "2a", 0.1057, 0, 0.9551], ["C", "2a", 0.1088, 0.0043, 0.2784], ["C", "2a", 0.0887, 0.491, 0.033], ["C", "2a", 0.2115, 0.0066, 0.0678], ["C", "2a", 0.1857, 0.1717, 0.5941], ["C", "2a", 0.2187, 0.4257, 0.7294], ["C", "2a", 0.2532, 0.9611, 0.5994], ["C", "2a", 0.2476, 0.493, 0.1247], ["C", "2a", 0.2703, 0.4714, 0.8597], ["C", "2a", 0.3277, 0.3188, 0.5528], ["C", "2a", 0.3842, 0.4504, 0.6608], ["H", "2a", 0.0464, 0.1823, 0.5374], ["H", "2a", 0.1595, 0.009, 0.8723], ["H", "2a", 0.1651, 0.8617, 0.3136], ["H", "2a", 0.1552, 0.8701, 0.6413], ["H", "2a", 0.2106, 0.1194, 0.3128], ["H", "2a", 0.2044, 0.4923, 0.2134], ["H", "2a", 0.2509, 0.9052, 0.5101], ["H", "2a", 0.3647, 0.0198, 0.0898], ["H", "2a", 0.3435, 0.4505, 0.4069], ["H", "2a", 0.3487, 0.611, 0.8702], ["H", "2a", 0.3612, 0.3551, 0.9035], ["H", "2a", 0.4106, 0.6029, 0.639], ["H", "2a", 0.4569, 0.9717, 0.7429], ["H", "2a", 0.4537, 0.2403, 0.5316], ["H", "2a", 0.4882, 0.8905, 0.2845], ["O", "2a", 0.0645, 0.5489, 0.6784], ["O", "2a", 0.1668, 0.2266, 0.7136], ["O", "2a", 0.2394, 0.4226, 0.4517], ["O", "2a", 0.4201, 0.4962, 0.1139], ["O", "2a", 0.4458, 0.9413, 0.6582], ["N", "2a", 0.0982, 0.4886, 0.9136]], "relaxed_in": "r²SCAN+rVV10", "starting_structure": "a measured one from the Crystallography Open Database"}, "values": {"electron_mass_mₑ": 11, "electron_masses_by_direction_mₑ": {"along b": 4.1, "along a": 49, "normal to the ab plane": "over 50"}, "electron_density_of_states_mass_mₑ": 12, "effective_density_of_conduction_states_at_300_K_per_cm3": 9.9e+20, "conduction_bottom_at": "Γ", "distance_to_the_next_conduction_band_eV": 0.23, "hole_mass_mₑ": 3.5, "hole_masses_by_direction_mₑ": {"along b": 1.3, "along a": 11, "normal to the ab plane": 43}, "hole_density_of_states_mass_mₑ": 4.0, "effective_density_of_valence_states_at_300_K_per_cm3": 2e+20, "valence_top_at": "zone-boundary point k = (0.5, 0, −0.5)", "distance_to_the_next_valence_band_eV": 0.56}, "ground_state": {"method": "r²SCAN+rVV10", "program": "dft", "energy_above_hull_meV_per_atom": 228, "magnetic_order": "none"}, "notes_on_the_results": {"notes": ["Electrons, whose edge lies at Γ: 4.09 mₑ along b, 49.0 along a and over 3700 normal to the ab plane, with a harmonic mean of 11.3. Their density-of-states mass, with all bands and valleys, is 11.6 mₑ. At the edge's own wavevector, the next band lies 0.58 eV higher. Among the states within 0.1 eV of the edge, that vertical distance falls to about 0.23 eV.", "HSE06 puts the conduction bottom at zone-boundary point k = (0, 0, 0.5), so the electrons' masses may differ from these.", "The remaining notes are on the crystal's structure and ground state.", "Its volume ends 6% smaller than in the measured structure from which it began. The calculation leaves out thermal and zero-point expansion."], "on_the_method": {"known_error": "We have no test on crystals of molecules or on bands as narrow as its electrons' and holes', whose masses depend strongly on the functional, and whose real carriers often hop as small polarons."}}, "run_times": {"this_property": ["r²SCAN+rVV10 single point with band energies, 6 runs (66 atoms, 18 k-points): from 19 s (bands at 1 k-point) to 3.5 min (bands at 320 k-points) on 16 vCPUs (Intel Xeon), summing to 11 min.", "BoltzTraP2, band interpolation and Boltzmann transport (66 atoms, 4 bands, 457 irreducible k-points): 3 s on 4 vCPUs (AMD EPYC).", "Together these used 2.9 vCPU-hours."]}}